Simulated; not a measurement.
{"property": "how strain changes a point defect's energies", "host": "fcc Ag", "formula": "Ag", "defect": "Re on a site of Ag", "symbol": "Re_Ag", "method": "Plane-wave PAW DFT, in a supercell of 108 sites with 6×6×6 k-points, Methfessel–Paxton smearing of 0.2 eV and the defect's own symmetry, at 0 K and without vibrations, dispersion or spin–orbit coupling. It started on that site and was rattled and relaxed, and no other site was searched. PBEsol relaxed the atoms to 0.005 eV/Å without strain, and to 0.01 at each strain of the series. r²SCAN and RPBE each moved the atoms again, without strain. Each method has its own lattice and elastic constants, and its cutoff's middle is 390 eV in PBEsol, 450 eV in r²SCAN and 390 eV in RPBE. Each relaxed cell was searched for lower electronic states of that symmetry. A strained one starts from the unstrained structure and magnetic order, so another form may come lower under strain. Dipoles come from the stress less the perfect supercell's, averaged over the defect's own symmetry.", "known_error": "On about 4×4×4 k-points the main method (PBEsol, or RPBE in Fe, Co and Ni) missed 63 measured volumes of solutes and vacancies in elemental metals by just over 25% of their mean size on average, with every clear sign right, which narrowly fails a mark that was set beforehand. It was worst in iron and for both vacancies that were checked, whose contractions came out about twice the measured ones. No compound was checked. The series' departures from straight lines depend on the k-mesh, and are unsure.", "definitions": "Strain and stress are positive in tension. The conventional cell's a lies along x and its b in the plane of x and y, and tensors are listed as xx, yy, zz, yz, xz and xy. The elastic dipole is minus the formation energy's slope in the strain, with the atoms' chemical potentials fixed. The relaxation volume is that energy's slope in the pressure, where 1 Å³ is 6.24 meV/GPa. It's the crystal's change of volume at a fixed number of sites. An atom's listed neighbours are only its nearest, and may leave out bonds that are over about a tenth longer. Under biaxial strain the crystal is a film on the named plane with a free face, and under uniaxial stress a bar along the named direction with free sides, both by linear elasticity.", "notes": ["In this host even 6×6×6 k-points leave a solute's relaxation volume somewhat uncertain. ", "At some strains the program doubted the state or energy of the defect (replaced_spins)."], "host_crystal": {"space_group": "Fm-3m", "a_b_c_Å": {"PBEsol": [4.054, 4.054, 4.054], "r²SCAN": [4.105, 4.105, 4.105], "RPBE": [4.211, 4.211, 4.211]}, "volume_per_atom_Å3": {"PBEsol": 16.65, "r²SCAN": 17.29, "RPBE": 18.67}, "bulk_modulus_GPa": {"PBEsol": 119, "r²SCAN": 103, "RPBE": 74}, "elastic_constants_in_PBEsol_GPa": {"C11": 144, "C12": 106, "C44": 53}}, "structure_in_PBEsol": {"point_group_within_0.04_Å": "m-3m", "in_words": "One Re has 12 Ag at 2.83 Å, and lies on a site of Ag, which in the perfect crystal has 12 neighbours at a mean 2.87 Å.", "nearest_atoms_Å": ["Re 0.00 0.00 0.00", "Ag 0.00 -2.00 2.00", "Ag -2.00 2.00 0.00", "Ag -2.00 0.00 2.00", "Ag 0.00 2.00 2.00", "Ag 2.00 -2.00 0.00", "Ag -2.00 0.00 -2.00", "Ag 0.00 2.00 -2.00", "Ag 2.00 2.00 0.00", "Ag 2.00 0.00 -2.00", "Ag -2.00 -2.00 0.00", "Ag 2.00 0.00 2.00", "Ag 0.00 -2.00 -2.00"]}, "change_in_the_cell's_moment_μB": {"PBEsol": 0.0, "r²SCAN": 2.5, "RPBE": 2.3}, "guest's_moment_μB": {"PBEsol": 0.0, "r²SCAN": 2.2, "RPBE": 2.0}, "Bader_charges_and_volumes_in_PBEsol": "Re +0.23 e and 17.8 Å³", "elastic_dipole_eV": {"PBEsol": [-1.9, -1.9, -1.9, 0.0, 0.0, 0.0], "r²SCAN": [-1.2, -1.2, -1.2, 0.0, 0.0, 0.0], "RPBE": [-2.0, -2.0, -2.0, 0.0, 0.0, 0.0]}, "relaxation_volume_Å3": {"PBEsol": -2.5, "r²SCAN": -1.9, "RPBE": -4.4}, "slopes_of_the_formation_energy": {"meV_per_%_of_biaxial_strain": {"(1 1 1)": {"PBEsol": 21, "r²SCAN": 13, "RPBE": 23}}, "meV_per_%_of_strain_under_uniaxial_stress": {"[1 0 0]": {"PBEsol": 3, "r²SCAN": 2, "RPBE": 3}}}, "agreement_of_the_methods": "Each of the defect's volumes and slopes has 3 methods. Of the 2 that aren't close to zero, they agree on every sign, and their range is a median 51% of the largest size.", "series_in_PBEsol": {"hydrostatic_pressure": {"volume_change_%": [-1.5, 0.0, 1.5], "pressure_GPa": [1.87, 0.0, -1.7], "defect": {"change_in_formation_energy_meV": [-27, 0, 29], "mean_distance_from_Re_to_its_12_nearest_Ag_Å": [2.82, 2.831, 2.841]}}, "biaxial_strain_on_(1 1 1)": {"strain_%": [-2.0, -1.0, 0.0, 1.0, 2.0], "stress_GPa": [-4.72, -2.18, 0.0, 1.84, 3.35], "volume_change_per_unit_strain": 1.12, "defect": {"change_in_formation_energy_meV": [-28, -15, 0, 30, 68], "mean_distance_from_Re_to_its_12_nearest_Ag_Å": [2.815, 2.823, 2.831, 2.839, 2.847]}}, "uniaxial_stress_along_[1 0 0]": {"strain_%": [-1.0, 0.0, 1.0], "stress_GPa": [-0.51, 0.0, 0.56], "volume_change_per_unit_strain": 0.15, "defect": {"change_in_formation_energy_meV": [-4, 0, 2], "mean_distance_from_Re_to_its_12_nearest_Ag_Å": [2.83, 2.831, 2.833]}}}, "run_times": ["PBEsol relaxation, in the DFT code (108 atoms): 152 s on 16 vCPUs (Intel Xeon).", "PBEsol relaxation and search for lower states of the perfect supercell, in the DFT code (108 atoms): 148 s on 16 vCPUs (AMD EPYC).", "PBEsol relaxation and search for lower states, in the DFT code (108 atoms): 463 s on 16 vCPUs (AMD EPYC).", "PBEsol relaxations and searches for lower states under strain of the perfect supercell, in the DFT code, 2 runs (108 atoms): 435 to 941 s each on 16 vCPUs (AMD EPYC).", "PBEsol relaxations and searches for lower states under strain, in the DFT code, 2 runs (108 atoms): 2,021 to 3,184 s each on 16 vCPUs (AMD EPYC 9755, Intel Xeon 6975P-C).", "PBEsol relaxations and searches for lower states under strain of the perfect supercell, in the DFT code, in which at least one calculation stopped for want of memory (108 atoms): 2,046 s on 16 vCPUs (AMD EPYC).", "PBEsol relaxations and searches for lower states under strain of the perfect supercell, in the DFT code (108 atoms): 1,536 s on 32 vCPUs (Intel Xeon).", "PBEsol relaxations and searches for lower states under strain, in the DFT code, in which at least one calculation stopped for want of memory (108 atoms): 3,751 s on 16 vCPUs (AMD EPYC 9755).", "PBEsol relaxations and searches for lower states under strain, in the DFT code (108 atoms): 4,057 s on 32 vCPUs (AMD EPYC).", "r²SCAN relaxation and search for lower states of the perfect supercell, in the DFT code (108 atoms): 431 s on 16 vCPUs (AMD EPYC).", "r²SCAN relaxation and search for lower states, in the DFT code (108 atoms): 1,884 s on 16 vCPUs (Intel Xeon).", "RPBE relaxation and search for lower states of the perfect supercell, in the DFT code (108 atoms): 187 s on 16 vCPUs (AMD EPYC).", "RPBE relaxation and search for lower states, in the DFT code (108 atoms): 1,920 s on 16 vCPUs (Intel Xeon)."]}